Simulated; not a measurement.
{"formula": "Bi", "space_group": "R-3m", "property": "lattice thermal conductivity", "of": {"temperature_K": 300}, "method": {"name": "the phonons' Boltzmann equation with three-phonon, four-phonon and isotope scattering but none by electrons, and wave-like tunnelling between branches, on forces from r²SCAN+rVV10", "program": "The DFT code, phono3py 4.13 and FourPhonon 1.3, with our own scripts for the force constants", "known_error": "In our test of r²SCAN+rVV10 near 300 K on 14 crystals of layers or chains, and none of molecules, it was typically a factor of 1.4 from the measured value, and mostly too high. None of those was a metal or a magnet, or held hydrogen."}, "notes": ["The conductivity is a mean over directions, for the perfect lattice as it is at 0 K, whether or not that survives to this temperature.", "The force constants were fitted to the forces in 86 randomly displaced supercells.", "Across weak bonds the value is the least sure: in three layered crystals, other random supercells moved it by 11 to 24%, and the ratio of the best direction to the worst by up to 37%.", "The strongest bonds set the cubic forces' share, which says little of a loosely held atom.", "The carriers' medians are weighted by the heat that each mode carries, and that of the free path needn't be the product of the other two. These medians follow whichever modes still carry the heat, so more scattering can raise them.", "Branches are counted from the lowest at each wavevector.", "The phonons' mesh has 11,907 wavevectors, and a listed mode's share of the heat is that of all its equivalent wavevectors together. The modes nearest Γ also stand for the longer waves that the mesh misses, so their shares, and those of the lowest frequencies, depend on the mesh. The four-phonon rates are sampled at random, so the lifetime and share of a mode that is scattered mostly that way can be far off.", "Tunnelling between branches is in the conductivity, and is left out of the shares of the heat and of the medians. Tunnelling isn't calculated again for any figure in grains, with one isotope or without four-phonon scattering.", "The grains' walls are taken to scatter every phonon.", "The heat capacity and the diffusivity too are the vibrations' alone.", "The supercells' electrons are smeared by 0.2 eV, which weakens any anomaly that comes from the Fermi surface.", "Wavevectors q are in the reciprocal axes of the conventional cell.", "The vibrations are calculated without spin–orbit coupling, which can shift them with such heavy atoms."], "structure": {"cell": {"a": 4.52, "c": 12.042}, "sites": [["Bi", "6c", 0, 0, 0.2336]], "relaxed_in": "r²SCAN+rVV10", "starting_structure": "a measured one from the Crystallography Open Database"}, "values": {"conductivity_W_per_m_K": 3.3, "conductivity_by_axis_W_per_m_K": {"a": 3.7, "b": 3.7, "c": 2.7}, "isotopically_pure_conductivity_W_per_m_K": 3.3, "conductivity_in_100_nm_grains_W_per_m_K": 2.6, "lattice_thermal_diffusivity_mm2_per_s": 2.9, "isochoric_heat_capacity_MJ_per_m3_K": 1.15, "heat_carriers": {"median_free_path_nm": 23, "median_speed_km_per_s": 1.2, "median_lifetime_ps": 19, "percent_of_heat_capacity_that_carries_half_the_heat": 9.5}, "frequency_below_which_heat_is_carried_cm-1": {"50%": 34, "90%": 53}, "percent_of_heat_by_frequency_cm-1": {"0 to 20": 11, "20 to 40": 60, "40 to 60": 20, "60 to 80": 0, "80 to 100": 4, "100 to 120": 5}, "percent_of_heat_by_branch": {"1": 29, "2": 36, "3": 26, "4": 4, "5": 2, "6": 3}, "modes_that_carry_the_most_heat": [{"branch": 3, "at": "q = (1/21, 0, 0)", "equivalent_wavevectors": 6, "frequency_cm-1": 11, "speed_km_per_s": 2.7, "lifetime_ps": 73, "percent_of_heat": 1.0}, {"branch": 3, "at": "q = (0, 0, 1/9)", "equivalent_wavevectors": 2, "frequency_cm-1": 7, "speed_km_per_s": 2.1, "lifetime_ps": 380, "percent_of_heat": 0.8}, {"branch": 3, "at": "q = (2/21, 0, 1/9)", "equivalent_wavevectors": 6, "frequency_cm-1": 21, "speed_km_per_s": 2.4, "lifetime_ps": 100, "percent_of_heat": 0.7}, {"branch": 3, "at": "q = (2/21, 1/21, 0)", "equivalent_wavevectors": 12, "frequency_cm-1": 28, "speed_km_per_s": 2.5, "lifetime_ps": 48, "percent_of_heat": 0.6}, {"branch": 3, "at": "q = (2/21, 1/21, 1/9)", "equivalent_wavevectors": 12, "frequency_cm-1": 28, "speed_km_per_s": 2.4, "lifetime_ps": 50, "percent_of_heat": 0.6}, {"branch": 3, "at": "q = (1/21, 0, 1/9)", "equivalent_wavevectors": 6, "frequency_cm-1": 12, "speed_km_per_s": 2.3, "lifetime_ps": 60, "percent_of_heat": 0.5}, {"branch": 2, "at": "q = (1/21, 0, 0)", "equivalent_wavevectors": 6, "frequency_cm-1": 6, "speed_km_per_s": 1.5, "lifetime_ps": 100, "percent_of_heat": 0.4}, {"branch": 3, "at": "q = (1/7, 1/21, 1/9)", "equivalent_wavevectors": 12, "frequency_cm-1": 36, "speed_km_per_s": 2.2, "lifetime_ps": 42, "percent_of_heat": 0.4}], "heat_capacity_weighted_anharmonic_linewidth_percent_of_frequency": 1.3, "cubic_forces_at_classical_thermal_displacements_percent_of_harmonic": 23, "four_phonon_percent_of_heat_carrying_phonons_scattering": 38, "tunnelling_percent_of_conductivity": 1}, "measured": ["Measured: thermal conductivity 8.1 W/(m K) (300 K).", "Measured: thermal conductivity 9 W/(m K) (single crystal, in the basal plane, 298 K).", "Measured: thermal conductivity 6.65 W/(m K) (single crystal, along c, 303 K).", "Measured: thermal conductivity 7.9 W/(m K) (rhombohedral, 298 K).", "Measured: thermal conductivity 0.0919 W/(cm K) (rhombohedral, in the basal plane, 300 K).", "Measured: thermal conductivity 6.66 W/(m K) (along c, 291 K).", "Measured: thermal conductivity 7.87 W/(m K) (α-As type).", "Measured: thermal conductivity 9.24 W/(m K) (single crystal, in the basal plane, 303 K)."], "ground_state": {"method": "r²SCAN+rVV10", "program": "dft", "energy_above_hull_meV_per_atom": 0, "magnetic_order": "none"}, "notes_on_the_results": {"notes": ["In r²SCAN+rVV10 the crystal has no gap, or one of under 0.1 eV. Heat that electrons carry, which is most of a good metal's, is left out, and so is their scattering of phonons. In our test, InAs, InSb and black phosphorus, whose calculated gaps are under 0.1 eV, came within 13% of their measured conductivities. Cu, TiC and θ-TaN came within 15% of the lattice's part in published calculations that have that scattering, but W was 4 times as high. Al was about 2 to 3.5 times as high as published even without it. TiN, HfN, TaC and NbC, which were checked for their high values, were 4 to 9 times as high as published lattice parts.", "The conductivity would be 97% higher without four-phonon scattering, and 4% lower in the relaxation-time approximation. The rise without four-phonon scattering is more than those collisions' share suggests, partly since it rests on modes with little other scattering, which are sampled coarsely.", "A separate calculation of its harmonic spectrum, by frozen waves, found no imaginary mode at its own wavevectors."]}, "run_times": {"this_property": ["Drawing of randomly displaced supercells: 1 s on 4 vCPUs (Intel Xeon).", "r²SCAN+rVV10 single point, 90 runs: from 6 s (16 atoms, 36 k-points) to 48 s (30 atoms, 48 k-points) on 16 vCPUs (AMD EPYC), summing to 25 min.", "phono3py and FourPhonon, phonon Boltzmann transport with three-phonon scattering and randomly sampled four-phonon processes, after a fit of force constants to given forces (2 atoms, 11,907 three-phonon q-points): 13 min on 16 vCPUs (AMD EPYC).", "Together these used 10 vCPU-hours."]}}